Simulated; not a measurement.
{"formula": "Mn3Co", "space_group": "P4/mmm", "property": "magnetic ordering temperature, exchange couplings and magnons", "method": {"name": "r²SCAN linear response, with a classical Monte Carlo", "program": "The DFT code and UppASD 6.0.2"}, "notes": ["These values belong to the calculated collinear order, which may well not be the real one, and another order would have others.", "The spins are turned slightly, with all the electrons free to relax, and the energy is mapped on E = −Σ J e·e over pairs of unit vectors, so a positive J favours parallel spins.", "The model leaves out anisotropy, which can hold a collinear order against a small gain.", "The Curie–Weiss temperature is much rougher than an ordering temperature, and can have the wrong sign where couplings compete.", "A coupling's neighbours are the number of such pairs that an atom of its first site has, on average.", "An element's sites are numbered as they come in the structure.", "The remaining notes are on the crystal's structure and ground state.", "r²SCAN puts the magnetic metals Cr, Fe and Co too low in energy beside many of their compounds, so one that has been made can seem unstable, most of all where that element is among its competing phases.", "r²SCAN can give a metal moments that are too large, or that the real one lacks, and can choose the wrong order.", "r²SCAN's large moments on Mn made several metals' volumes over 5% too large in our tests."], "caution": "Some of these results are doubtful; see the notes after them.", "structure": {"cell": {"a": 4.049, "c": 3.153}, "sites": [["Mn", "1a", 0, 0, 0], ["Mn", "2e", 0, 0.5, 0.5], ["Co", "1c", 0.5, 0.5, 0]], "relaxed_in": "r²SCAN", "starting_structure": "a calculated one from the Alexandria database"}, "values": {"curie_temperature_K": null, "mean_field_temperature_K": null, "curie_weiss_temperature_K": -1410, "model_keeps_the_order": false, "magnon_bandwidth_meV": null, "mean_spins_with_what_they_induce_μB": {"Mn1": 3.54, "Mn2": 3.42, "Co": 1.42}, "chief_couplings": [{"pair": "Mn1–Mn2", "distance_Å": 2.57, "neighbours": 8, "spins": "opposed", "J_meV": -18.4}, {"pair": "Mn1–Mn2", "distance_Å": 4.79, "neighbours": 16, "spins": "opposed", "J_meV": -24.3}, {"pair": "Mn2–Co", "distance_Å": 2.57, "neighbours": 4, "spins": "parallel", "J_meV": 53.9}, {"pair": "Mn2–Co", "distance_Å": 4.79, "neighbours": 8, "spins": "parallel", "J_meV": -4.2}, {"pair": "Mn1–Co", "distance_Å": 2.86, "neighbours": 4, "spins": "opposed", "J_meV": 5.7}, {"pair": "Mn2–Mn2", "distance_Å": 2.86, "neighbours": 4, "spins": "parallel", "J_meV": -85.4}, {"pair": "Mn2–Mn2", "distance_Å": 3.15, "neighbours": 2, "spins": "parallel", "J_meV": 14.4}, {"pair": "Mn2–Mn2", "distance_Å": 4.26, "neighbours": 8, "spins": "parallel", "J_meV": -10.6}, {"pair": "Mn1–Mn1", "distance_Å": 3.15, "neighbours": 2, "spins": "parallel", "J_meV": -0.4}, {"pair": "Mn1–Mn1", "distance_Å": 5.73, "neighbours": 4, "spins": "parallel", "J_meV": -19.5}]}, "ground_state": {"method": "r²SCAN", "program": "dft", "energy_above_hull_meV_per_atom": 73, "magnetic_order": "ferrimagnetic"}, "notes_on_the_results": {"notes": ["In this calculation it is a metal.", "All of one atom's couplings add up to: Mn1 +290, Mn2 +87.5, Co +370 meV. In such a sum each counts as positive where it favours this order. The model fades them out between 12 and 24 Å, and each sum is of the faded ones, though the chief couplings are given whole. Couplings that aren't listed change these sums markedly. In the model, parallel spins lie 191 meV per spin above this order, with the structure held.", "Cooled in UppASD, the model ends in a spiral or canted state, 70 meV per spin below this order. That gain is 40.3% of the cooled state's energy. In that state the Mn2–Mn2 pairs at 2.86 Å that are parallel in this order have a mean cosine of −0.66, and the Mn1–Mn2 pairs at 4.79 Å that are opposed in this order have a mean cosine of −0.32.", "In a classical Monte Carlo (UppASD) the cooled state orders at 1440 K, against 1970 K in mean field. Since that state isn't the collinear order that was calculated, neither of its temperatures is given as a value. Couplings from small turns may not hold so far from the calculated order, so they suggest only that turning some spins would lower it. In a ferrimagnet the Curie–Weiss temperature describes only the susceptibility far above the transition, and says little about the transition itself.", "The response is on a k-mesh of 1,728 points, with a smearing of 0.1 eV.", "A metal's distant couplings converge slowly. In our test on 142 metals of up to 16 atoms, by the force theorem, a k-mesh 1.5 times as fine, with the couplings faded out by 36 Å, changed the mean-field temperature by a median 1%. It changed those stiffnesses and magnon speeds that we would give as values by a median 3%, and one in ten by over 14%, and it reversed the order's stability against small turns in 9 of the metals.", "The remaining notes are on the crystal's structure and ground state.", "The crystal's relaxation moved far from the starting structure.", "The crystal's relaxation began in space group Pmm2 with 4 atoms in the primitive cell, and ended within 0.03 Å of the higher symmetry of space group P4/mmm.", "Another structure of this formula, one from the Materials Project in space group Cmcm, lies 9 meV per atom below the crystal."]}, "run_times": {"this_property": ["r²SCAN single point (4 atoms, 300 k-points, spin-polarised, light settings): 5 s on 4 vCPUs (AMD EPYC).", "r²SCAN single point with exchange couplings (4 atoms, 1,728 k-points, spin-polarised): 27 min on 4 vCPUs (Intel Xeon).", "UppASD, classical Heisenberg Monte Carlo temperature scan with the model's ground state (4 spins and 9,060 couplings per cell, supercells of some thousands of spins): 19 min on 4 vCPUs (AMD EPYC).", "Together these used 3.1 vCPU-hours."]}}